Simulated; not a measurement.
{"formula": "La5Ru2Pt2", "space_group": "Cmce", "property": "optical response and colour of a metal", "method": {"name": "r²SCAN", "program": "dft", "known_error": "In our tests on 21 metals, its reflectance near 633 nm missed the measured one by 4 percentage points in the median, but by 19 to 28 in copper, TiN and AuAl₂, and in an earlier test by 38 in VN."}, "notes": ["The spectrum is that of independent particles, without local fields or spin–orbit coupling. The free electrons' damping isn't calculated, but taken as 0.1 eV. The transitions between bands are smeared by 0.1 eV, and their lifetimes, which would smooth peaks and dips, are left out.", "A reflectance is a flat surface's at normal incidence, and the colour is that of its mirror reflection in daylight. They and ε are means over polarisations. The film is free-standing and has that mean ε, and the sunlight is AM1.5G. The sphere is far smaller than the wavelength, and a value for a range is a mean over photon energy.", "r²SCAN misplaces the f levels of La, so the transitions from or to them are unreliable.", "The lowest plasmon is taken as the first energy at which ε₁ rises through zero with an ε₂ under 2, or under 5 if that zero is sharp. The strongest peak of energy loss can lie far higher. Over 8 eV ε₁ often grazes zero, so the plasmon can be many eV wide, and another zero could have counted. Its energy hasn't been tested against measurement."], "structure": {"cell": {"a": 15.045, "b": 7.834, "c": 7.78}, "sites": [["La", "4a", 0, 0, 0], ["La", "16g", 0.1325, 0.1719, 0.3335], ["Ru", "8f", 0, 0.1375, 0.6354], ["Pt", "8d", 0.2069, 0, 0]], "relaxed_in": "r²SCAN", "starting_structure": "a calculated one from the Alexandria database"}, "values": {"unscreened_plasma_energy_of_free_electrons_eV": 2.24, "least_unscreened_plasma_energy_over_polarisations_eV": 2.14, "polarisation_of_plasmon_and_onset": "none, as they are those of the mean ε", "lowest_plasmon_eV": 11.21, "interband_onset_eV": null, "reflectance_percent": {"450 nm": 53, "550 nm": 60, "633 nm": 61, "650 nm": 61}, "permittivity_at_633_nm": {"ε1": -3.5, "ε2": 28}, "interband_ε2": {"0.5 eV": 66, "0.75 eV": 55, "1 eV": 46, "1.25 eV": 40, "1.5 eV": 35, "2 eV": 27, "3 eV": 16, "5 eV": 7.3}, "plasmonic_quality_−ε1/ε2_at_633_nm": 0.13, "colour_CIELAB": {"L*": 82, "a*": -1, "b*": 6, "C*": 6}, "sunlight_absorbed_by_an_opaque_piece_percent": 39, "daylight_through_a_10_nm_film_percent": 19, "width_of_hyperbolic_range_eV": 0.0, "absorption_of_a_small_sphere_in_water_um2_per_um3": {"400 to 700 nm": 14, "700 to 1350 nm": 3.8}, "mean_interband_ε2_from_800_to_2500_nm": 47}, "ground_state": {"method": "r²SCAN", "program": "dft", "energy_above_hull_meV_per_atom": 66, "magnetic_order": "none"}, "notes_on_the_results": {"notes": ["The free electrons' plasma energy is 2.24 eV (2.3 along a, 2.2 along b and 2.1 along c). The mean ε₁ first rises through zero at 0.46 eV, but with an ε₂ of 76 that is too damped to count as a plasmon. The lowest zero that is sharp, or has little loss, is the plasmon at 11.21 eV.", "The mean ε₂ of the transitions between bands is already over 1 at 0.3 eV, the lowest energy that is looked at, so no onset is given. A clear window, in which it stays under 1 just above the plasmon, is looked for only where the plasmon lies under 5 eV.", "The absorption of a small sphere of it in water has no strong, clear peak between 0.5 and 5 eV, but rises to 74 μm² per μm³ by 5 eV. The sphere's plasmon needs ε₁ near −3.5 and a small ε₂.", "From 1.21 eV to 1.95 eV, ε₁ is negative for one polarisation and positive for another, and that is the widest of several such stretches. But to count as hyperbolic it has to be larger in size than ε₂ in both, and no such range is 0.05 eV wide. Within that stretch it comes nearest at 1.76 eV, where ε is 4.2 + 30i along a, −3.7 + 30i along b and −5.0 + 30i along c."]}, "run_times": {"this_property": ["r²SCAN single point with independent-particle optics (18 atoms, 128 k-points, 64-point k-mesh for the optics, 410 bands, k·p interpolation between the k-points): 1.8 min on 16 vCPUs (Intel Xeon)."]}}